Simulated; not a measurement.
{"formula": "Ca2InAlO5", "space_group": "Cmc2_1", "property": "piezoelectric response", "method": {"name": "r²SCAN, from the Berry phases and stresses of strained cells, the Born charges and the vibrations at Γ, at 0 K", "program": "dft", "known_error": "In our tests of r²SCAN on three crystals like wurtzite, d₃₃ was 2 to 20% from the measured one, and a soft crystal's coefficients, or those whose electrons' and atoms' parts largely cancel, can be much further off."}, "notes": ["The coefficients are the independent ones of one domain, in Voigt's notation, with x along a and y in the plane of a and b. e is for a held strain, and d for a free crystal. Both change sign in the inverted crystal.", "The remaining notes are on the crystal's structure and ground state.", "The gap in r²SCAN is typically 20 to 30% too narrow, by our tests."], "structure": {"cell": {"a": 3.238, "b": 12.924, "c": 10.395}, "sites": [["Ca", "4a", 0, 0.094, 0], ["Ca", "4a", 0, 0.1472, 0.372], ["In", "4a", 0, 0.2156, 0.6545], ["Al", "4a", 0, 0.4749, 0.2334], ["O", "4a", 0, 0.0447, 0.6563], ["O", "4a", 0, 0.2748, 0.0123], ["O", "4a", 0, 0.3232, 0.2845], ["O", "4a", 0, 0.3802, 0.6815], ["O", "4a", 0, 0.49, 0.8981]], "relaxed_in": "r²SCAN", "starting_structure": "a calculated one from the Alexandria database"}, "values": {"largest_longitudinal_e_C_per_m2": 0.98, "largest_longitudinal_d_pC_per_N": 15.2, "largest_shear_d_pC_per_N": 15.4, "size_of_hydrostatic_d_pC_per_N": 10.8, "largest_longitudinal_g_mV_m_per_N": 110, "largest_thickness_coupling_k2_percent": 6.9, "largest_shear_thickness_coupling_k2_percent": 5.4, "largest_clamped_film_e31f_C_per_m2": 0.84, "largest_harvesting_figure_GPa": 5.3, "e_C_per_m2": {"e15": 0.23, "e24": 0.36, "e31": 0.28, "e32": 0.2, "e33": 0.98}, "d_pC_per_N": {"d15": 4.1, "d24": 4.8, "d31": 1.4, "d32": -5.9, "d33": 15.2}, "elastic_constants_GPa": {"C11": 252, "C12": 95.4, "C13": 31.2, "C22": 275, "C23": 110, "C33": 104, "C44": 75.0, "C55": 57.2, "C66": 86.1}}, "ground_state": {"method": "r²SCAN", "program": "dft", "energy_above_hull_meV_per_atom": 56, "magnetic_order": "none"}, "notes_on_the_results": {"notes": ["The longitudinal e is largest in size along c, at +0.98 C/m². Of that, −0.04 comes from the electrons with the atoms held, and +1.02 from the atoms' shifts, to which the vibration at 228 cm⁻¹ (55% Ca and 30% O, by kinetic energy) gives +0.55.", "A plate's most nearly longitudinal thickness vibration has a coupling k² of up to 6.9%, with the plate's normal along c. Along it, the static permittivity with the cell held is 14.0, and the stiffness against stretching is 104 GPa. A shear thickness vibration's k² is up to 5.4%, with the normal along (x, y, z) = (0.00, 0.52, 0.86). Its motion is along (x, y, z) = (0.00, −0.65, 0.76), with an e of 0.46 C/m² in size and a stiffness at zero field of 28.9 GPa. The static permittivity along that normal is 14.5.", "In a film that its substrate holds in the plane, the transverse coefficient e₃₁,f, which is the charge on its faces for a stretch in the plane, is up to 0.84 C/m² in size, with the film's normal along c. With that normal, e₃₁,f is −0.84 C/m² for a stretch along (x, y, z) = (0.00, 1.00, 0.00), against −0.02 for one across that. Of the −0.84, +0.03 comes from the electrons with the atoms held, and −0.87 from the atoms' shifts. The harvesting figure e₃₁,f²/ε is up to 5.3 GPa, with the normal along c, where the film's relative permittivity is 15.0.", "In size, the largest longitudinal d is 15.2 pC/N, along c. The largest voltage coefficient g of a plate with electrodes on its faces, which is d over the free crystal's permittivity, both along its normal, is 110 mV m/N, along c. The largest shear coefficient of any cut is 15.4 pC/N in size, with the field along (x, y, z) = (0.00, 0.62, 0.79), and the shear in a plane that contains the field. The hydrostatic coefficient, which is the polarisation that an equal pressure on all sides gives, is 10.8 pC/N in size. For a field along the polar axis, in whichever sense gives the larger result, the least of the three principal strain coefficients is −5.9 pC/N."]}, "run_times": {"this_property": ["r²SCAN DFPT Γ-point phonons, permittivity and Born charges with their ground state (18 atoms, 81 k-points, further k-points of its own for the field's response): 53 s on 16 vCPUs (Intel Xeon).", "r²SCAN single point with Berry-phase polarisation (18 atoms, 192 k-points): 25 s on 4 vCPUs (Intel Xeon).", "r²SCAN single point with Berry-phase polarisation, 6 runs (18 atoms, 192 k-points): 10 to 15 s each on 16 vCPUs (Intel Xeon), summing to 78 s.", "Together these used 37 vCPU-minutes."]}}